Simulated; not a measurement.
{"formula": "YIr2Al2", "space_group": "P4/nmm", "property": "electric field gradients and quadrupole couplings", "method": {"name": "r²SCAN", "program": "dft", "known_error": "These runs use's own PAW data, which differ from the ground state's."}, "notes": ["The gradients are for atoms at rest. Vzz is the tensor's principal value of largest size. A coupling is the size of eQVzz/h, for the isotope's tabulated quadrupole moment Q (Stone, IAEA, INDC(NDS)-0833, 2021). A site's number counts its element's sites in the structure's order.", "Spin–orbit coupling is left out, which can move the gradients at and beside Ir. In our tests it moved some heavy elements' by next to nothing, and Bi's in Bi₂Se₃ by over half."], "caution": "Some of these results are doubtful; see the notes after them.", "structure": {"origin_choice": 2, "cell": {"a": 4.219, "c": 10.022}, "sites": [["Y", "2c", 0.25, 0.25, 0.2354], ["Ir", "2a", 0.75, 0.25, 0], ["Ir", "2c", 0.25, 0.25, 0.6331], ["Al", "2b", 0.75, 0.25, 0.5], ["Al", "2c", 0.25, 0.25, 0.8771]], "relaxed_in": "r²SCAN", "starting_structure": "a calculated one from the Alexandria database"}, "values": {"sites": {"Y": {"Vzz_1e21_V_per_m2": 1.07, "asymmetry": 0.0}, "Ir1": {"Vzz_1e21_V_per_m2": 32.8, "asymmetry": 0.0, "Vzz_axis": "along c", "isotope": "191Ir", "quadrupole_coupling_size_MHz": 647, "highest_NQR_line_MHz": 323}, "Ir2": {"Vzz_1e21_V_per_m2": -5.62, "asymmetry": 0.0, "Vzz_axis": "along c (towards a neighbouring Al)", "isotope": "191Ir", "quadrupole_coupling_size_MHz": 111, "highest_NQR_line_MHz": 55.4}, "Al1": {"Vzz_1e21_V_per_m2": -0.05, "asymmetry": 0.0, "isotope": "27Al", "quadrupole_coupling_size_MHz": 0.175, "highest_NQR_line_MHz": 0.053}, "Al2": {"Vzz_1e21_V_per_m2": -0.74, "asymmetry": 0.0, "isotope": "27Al", "quadrupole_coupling_size_MHz": 2.62, "highest_NQR_line_MHz": 0.787}}}, "ground_state": {"method": "r²SCAN", "program": "dft", "energy_above_hull_meV_per_atom": 35, "magnetic_order": "none"}, "notes_on_the_results": {"notes": ["By Löwdin's projections in the DFT code, Ir1's d orbitals hold 8.19 electrons, and dxy + dx²−y² − (dxz + dyz)/2 − dz² is −0.15, with z along the axis of Vzz; Ir2's d orbitals hold 8.32 electrons, and dxy + dx²−y² − (dxz + dyz)/2 − dz² is +0.02, with z along the axis of Vzz. These counts move charge from anions to cations, so they compare only between sites with like neighbours, and to about 0.03 electron. A positive imbalance makes Vzz more positive, but uneven p orbitals, which aren't counted, often outweigh it.", "The gradient at Ir1 and Ir2 is less sure than the known error says.", "At Y, Al1 and Al2, a coarser mesh of k-points may change the gradient by up to a quarter, or by 0.04 × 10²¹ V/m² where it is small."]}, "run_times": {"this_property": ["r²SCAN single point with electric field gradients (10 atoms, 2,250 k-points): 1.8 min on 4 vCPUs (Intel Xeon).", "r²SCAN single point with electric field gradients on a coarser k-mesh as a check (10 atoms, 1,024 k-points): 19 s on 4 vCPUs (Intel Xeon).", "r²SCAN single point (10 atoms, 486 k-points): 26 s on 4 vCPUs (Intel Xeon).", "Together these used 10 vCPU-minutes."]}}